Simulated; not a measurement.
{"formula": "Li2GeO3", "space_group": "Cmc2_1", "property": "surface energy and band edges", "of": {"face": "(0 1 0)", "termination": "O, with 2 Li at 0.13 Å beneath it as cut"}, "method": {"name": "r²SCAN on a slab, with HSE06 for the band edges that are marked so", "program": "dft", "known_error": "In our tests on ten faces, ionisation energies were on average 0.4 eV off in HSE06 and 0.8 in r²SCAN, and up to 1.1 and 1.7 too low (MgO), and seven faces' affinities 0.3 and 0.4 eV off on average, and up to 0.9 and 1.2; the surface energy is untested."}, "notes": ["The band edges are the crystal's own, and leave out the face's states in the gap.", "The cut breaks 8.6 Li–O (1.93 Å) and 4.3 Ge–O (1.82 Å) bonds per nm², for the two new faces together.", "The slab is bare and stoichiometric. A learned potential (PET-OMat) chose its cut and starting positions, from which r²SCAN relaxed it, with its middle held. A reconstruction may have been missed.", "The remaining notes are on the crystal's structure and ground state.", "The gap in r²SCAN is typically 20 to 30% too narrow, by our tests."], "caution": "The crystal's structure or ground state is in some doubt; see the notes after the results.", "values": {"surface_energy_J_per_m2": 1.05, "ionisation_energy_eV": 7.05, "electron_affinity_eV": 2.57, "ionisation_energy_hse06_eV": 7.88, "electron_affinity_hse06_eV": 2.21, "gap_at_face_eV": 4.21, "filled_surface_states_above_valence_top_eV": 0.27, "tensile_surface_stress_averaged_over_directions_N_per_m": -0.6, "outer_atoms_move_out_from_slab_middle_A": {"O": -0.12}}, "structure": {"cell": {"a": 9.583, "b": 5.449, "c": 4.852}, "sites": [["Li", "8b", 0.1755, 0.158, 0], ["Ge", "4a", 0, 0.3209, 0.4912], ["O", "4a", 0, 0.3655, 0.8621], ["O", "8b", 0.1532, 0.1813, 0.3974]], "relaxed_in": "r²SCAN", "starting_structure": "a measured one from the Crystallography Open Database", "slab": {"atoms": 72, "thickness_A": 16.3, "surface_cell": {"a": 4.85, "b": 9.58, "gamma": 90.0}}}, "ground_state": {"method": "r²SCAN", "program": "dft", "energy_above_hull_meV_per_atom": 5, "magnetic_order": "none"}, "notes_on_the_results": {"notes": ["The remaining notes are on the crystal's structure and ground state.", "The crystal lies 5 meV per atom above another structure of this formula, one built by analogy with a form of Li₂SnO₃, in space group C2/c."]}, "run_times": {"this_property": ["The learned potential PET-OMat, first guess at the structure, which DFT may not use (12 atoms): 8 s on 4 vCPUs (Intel Xeon).", "The learned potential PET-OMat, screening and relaxations of candidate slabs, 3 runs (at most 128 atoms): from 2.1 min (1 face) to 9.7 min (12 faces) on 16 vCPUs (AMD EPYC), summing to 14 min.", "r²SCAN relaxation in a fixed cell (36 atoms, 12 k-points, cell with vacuum, 5 steps): 27 s on 4 vCPUs (AMD EPYC 9R45).", "r²SCAN relaxation in a fixed cell, 5 runs (cell with vacuum): from 16 s (36 atoms, 12 k-points, 5 steps) to 25 s (72 atoms, 8 k-points, 5 steps) on 16 vCPUs (AMD EPYC), summing to 99 s.", "r²SCAN single point, 7 runs: from 10 s (12 atoms, 120 k-points) to 48 s (36 atoms, 20 k-points, cell with vacuum) on 4 vCPUs, summing to 2.4 min.", "r²SCAN single point, 5 runs (cell with vacuum): from 14 s (36 atoms, 20 k-points) to 26 s (72 atoms, 15 k-points) on 16 vCPUs (AMD EPYC), summing to 98 s.", "r²SCAN single point with band energies, 3 runs (cell with vacuum): from 45 s to 46 s (both of those: 60 atoms, 20 k-points, bands at 28 k-points) on 16 vCPUs (AMD EPYC), summing to 2.3 min.", "r²SCAN single point with band energies, 2 runs (12 atoms, bands at 1 k-point): 7 s (64 k-points) and 8 s (48 k-points) on 4 vCPUs (AMD EPYC).", "HSE06 single point with band energies (12 atoms, 48 k-points, bands at 3 k-points): 14 s on 16 vCPUs (AMD EPYC).", "HSE06 single point, 3 runs (cell with vacuum): from 25 s (36 atoms, 9 k-points) to 57 s (48 atoms, 6 k-points) on 16 vCPUs (AMD EPYC), summing to 1.9 min.", "Together these used 6.0 vCPU-hours.", "These runs were for 3 cuts of its faces together."]}}